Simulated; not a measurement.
{"formula": "TiV2Ru", "space_group": "Immm", "property": "pair of antisites", "of": {"defect": "Ti and V on each other's sites", "charge": 0}, "method": {"name": "r²SCAN supercell, relaxed in a fixed cell", "program": "dft", "known_error": "It wasn't checked against measurement; in our tests larger cells changed it by up to 0.52 eV, and may change it by more where the two atoms aren't neighbours or leave their sites."}, "notes": ["Two nearby atoms of unlike elements, from among Ru, Ti and V, were exchanged in a supercell of 64 atoms that repeats every 10.2 Å, and all atoms were relaxed in the fixed cell."], "values": {"energy_to_exchange_two_nearby_atoms_eV": 0.38}, "structure": {"cell": {"a": 3.01, "b": 4.148, "c": 8.911}, "sites": [["Ti", "2a", 0, 0, 0], ["V", "4j", 0.5, 0, 0.2582], ["Ru", "2c", 0.5, 0.5, 0]], "relaxed_in": "r²SCAN", "starting_structure": "a calculated one from the Alexandria database"}, "ground_state": {"method": "r²SCAN", "program": "dft", "energy_above_hull_meV_per_atom": 17, "magnetic_order": "none"}, "notes_on_the_results": {"notes": ["The cheapest pair is Ti–V (2.75 Å), whose exchange takes 0.38 eV.", "The mean distance to the atoms that were nearest to each site goes from 2.66 to 2.63 Å with V on Ti's site (1 Ti, 3 V and 4 Ru, which end at 2.53 to 2.75 Å) and from 2.63 to 2.66 Å with Ti on V's site (5 V, 1 Ti and 2 Ru, which end at 2.61 to 2.77 Å).", "A learned potential (PET-OMat) gave DFT its first guesses, and found no other low minimum by pushing the atoms around this pair, leaving aside any in which it goes back. Also relaxed: Ti–V (2.99 Å), 0.02 eV higher; Ru–V (2.63 Å), 0.59 eV higher. Part of that comparison is only on the relaxation's coarser k-points. A further pair was relaxed only with that potential, which puts Ru–Ti (2.56 Å) higher, though it can misrank them."]}, "run_times": {"this_property": ["The learned potential PET-OMat, relaxations of a supercell with an antisite pair (64 atoms, 4 defect positions): 18 s on 16 vCPUs (AMD EPYC).", "r²SCAN relaxation in a fixed cell, 5 runs (64 atoms, 3×3×3 k-mesh): from 88 s (4 steps) to 3.8 min (spin-polarised, 5 steps) on 16 vCPUs (Intel Xeon), summing to 11 min.", "r²SCAN single point, 8 runs: from 35 s (4 atoms, 3,072 k-points) to 7.2 min (64 atoms, 192 k-points) on 16 vCPUs, summing to 29 min.", "r²SCAN single point (4 atoms, 432 k-points): 9 s on 4 vCPUs (Intel Xeon).", "Together these used 11 vCPU-hours.", "Its runs, timed or not, include those on the perfect crystal."]}}